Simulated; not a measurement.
{"formula": "CaSi2B2O8", "space_group": "P-1", "property": "Seebeck coefficient against doping and temperature", "of": {"carriers": "holes"}, "method": {"name": "Boltzmann equation at a constant relaxation time, on r²SCAN's bands with spin–orbit coupling", "program": "The DFT code and BoltzTraP2 26.3.1", "known_error": "In our only tests with gaps over 1 eV in r²SCAN, on three oxides and TiCoSb, whose gaps reach 2.2 eV, it fell short of all 14 measured coefficients, typically by a third."}, "notes": ["BoltzTraP2 interpolated the bands from 344 k-points that symmetry leaves distinct, and misses further points near the edges by about 1 meV.", "Each mass is that of one parabolic band with as many holes and the same conductivity or Seebeck coefficient.", "While one sign of carrier conducts, the coefficient depends on how the relaxation time changes with energy, and not on its length. The second set of values has scattering in proportion to the density of states, which in doped crystals missed measurements by more, nearly always falling short, and sometimes had the wrong sign.", "The highest power factor is sought among the dopings of 10¹⁷ to 10²¹ per cm³ that give the coefficient the carriers' own sign, and leave the Fermi level within 0.5 eV of the gap.", "Doping only moves the Fermi level in the static crystal's bands, which is crude at 10²¹ per cm³. Phonon drag and polarons are left out, and whether the crystal can be so doped or so heated isn't calculated.", "The remaining notes are on the crystal's structure and ground state.", "The gap in r²SCAN is typically 20 to 30% too narrow, by our tests."], "caution": "Some of these results are doubtful; see the notes after them.", "values": {"net_doping_per_cm3": [1e+18, 1e+19, 1e+20, 1e+21], "seebeck_coefficient_microvolt_per_K": {"300 K": [659, 461, 263, 80], "600 K": [722, 524, 326, 133], "900 K": [760, 562, 364, 168]}, "seebeck_coefficient_with_scattering_by_density_of_states_microvolt_per_K": {"300 K": [639, 441, 245, 57], "600 K": [694, 496, 298, 99], "900 K": [726, 528, 330, 130]}, "seebeck_coefficient_by_axis_microvolt_per_K": {"best conducting": {"300 K": [660, 462, 264, 81], "600 K": [723, 525, 327, 133], "900 K": [757, 559, 360, 163]}, "second": {"300 K": [656, 458, 260, 75], "600 K": [716, 518, 320, 125], "900 K": [757, 558, 360, 166]}, "third": {"300 K": [668, 471, 280, 148], "600 K": [830, 632, 437, 255], "900 K": [896, 698, 500, 303]}}, "conductivity_over_relaxation_time_1e18_per_ohm_m_s": {"300 K": [0.01, 0.1, 1.0, 9.1], "600 K": [0.0089, 0.088, 0.88, 7.7], "900 K": [0.0071, 0.071, 0.7, 6.2]}, "conductivity_over_relaxation_time_by_axis_1e18_per_ohm_m_s": {"best conducting": {"300 K": [0.022, 0.22, 2.2, 19], "600 K": [0.019, 0.19, 1.9, 16], "900 K": [0.015, 0.15, 1.5, 13]}, "second": {"300 K": [0.0092, 0.092, 0.91, 7.8], "600 K": [0.0075, 0.075, 0.74, 6.3], "900 K": [0.0058, 0.058, 0.57, 5.0]}, "third": {"300 K": [0.00025, 0.0025, 0.024, 0.27], "600 K": [0.00034, 0.0034, 0.035, 0.43], "900 K": [0.00049, 0.0049, 0.05, 0.56]}}, "fermi_level_below_the_valence_band_top_eV": {"300 K": [-0.14, -0.08, -0.02, 0.08], "600 K": [-0.33, -0.21, -0.09, 0.06], "900 K": [-0.54, -0.36, -0.18, 0.02]}, "conductivity_mass_in_electron_masses": {"300 K": [2.7, 2.7, 2.7, 3.1], "600 K": [3.2, 3.2, 3.2, 3.6], "900 K": [4.0, 4.0, 4.0, 4.6]}, "seebeck_mass_in_electron_masses": {"300 K": [3.6, 3.6, 3.5, 2.8], "600 K": [2.9, 2.9, 2.9, 2.6], "900 K": [2.6, 2.6, 2.6, 2.4]}, "highest_power_factor_over_relaxation_time_1e10_W_per_m_K2_s": {"300 K": 8.8, "600 K": 15, "900 K": 18}, "doping_at_that_power_factor_per_cm3": {"300 K": 3e+20, "600 K": 6e+20, "900 K": 8e+20}, "seebeck_coefficient_at_that_power_factor_microvolt_per_K": {"300 K": 173, "600 K": 180, "900 K": 187}, "gap_of_these_bands_eV": 6.74}, "structure": {"cell": {"a": 5.65, "b": 5.676, "c": 7.011, "alpha": 104.13, "beta": 90.91, "gamma": 95.82}, "sites": [["Ca", "2i", 0.0822, 0.3171, 0.2211], ["Si", "2i", 0.3152, 0.8254, 0.5109], ["Si", "2i", 0.4344, 0.9054, 0.1564], ["B", "2i", 0.0576, 0.2036, 0.7691], ["B", "2i", 0.3829, 0.5268, 0.7759], ["O", "2i", 0.0406, 0.7621, 0.4113], ["O", "2i", 0.1295, 0.8798, 0.109], ["O", "2i", 0.1906, 0.4353, 0.8792], ["O", "2i", 0.2422, 0.0202, 0.7376], ["O", "2i", 0.3014, 0.5797, 0.6021], ["O", "2i", 0.3873, 0.074, 0.3947], ["O", "2i", 0.4276, 0.6434, 0.2571], ["O", "2i", 0.4897, 0.2103, 0.0829]], "relaxed_in": "r²SCAN", "starting_structure": "a calculated one from the Materials Cloud three-dimensional crystals database, as copied in the data set Massive Atomic Diversity"}, "ground_state": {"method": "r²SCAN", "program": "dft", "energy_above_hull_meV_per_atom": 159, "magnetic_order": "none"}, "notes_on_the_results": {"notes": ["The bands have a gap of 6.74 eV, against a gap of 6.74 eV without spin–orbit coupling.", "Within 0.3 eV of their top, the valence bands have maxima at the zone-boundary point k = (0.5, −0.5, 0) (one valley). Here k is in the reciprocal axes of the conventional cell. Valleys with a barrier of under 15 meV between them count as one.", "The values without an axis are for grains of all orientations side by side. In so low a symmetry the axes are the conductivity's principal ones, which are found anew at each doping and temperature. It can conduct under 5% as well along the third as it does at best, so the coefficient there is of little use.", "The remaining notes are on the crystal's structure and ground state.", "The crystal lies 159 meV per atom above another structure of this formula, a measured one (COD 9011472) in space group Pnma."]}, "run_times": {"this_property": ["r²SCAN+SOC single point with band energies, 3 runs (26 atoms, 48 k-points): from 33 s (bands at 143 k-points) to 1.9 min (bands at 142 k-points) on 16 vCPUs, summing to 3.5 min.", "BoltzTraP2, band interpolation and Boltzmann transport (26 atoms, 14 bands, 344 irreducible k-points): 7 s on 4 vCPUs (AMD EPYC).", "BoltzTraP2, band interpolation and search for valleys (26 atoms, 14 bands, 344 irreducible k-points): 3 s on 4 vCPUs (AMD EPYC).", "Together these used 56 vCPU-minutes."]}}